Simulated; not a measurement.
{"material": "amorphous SiO₂/largely crystalline HfO₂ with an oxide layer of 50% Nb and 50% Sc, at 10.9×10¹⁴ cations/cm²", "family": "thinner and thicker dipole layers between amorphous silica and largely crystalline hafnia", "design": {"dopant": "Nb", "codopant": "Sc", "share": 50, "cations": 12}, "added_cations_1e14_per_cm2": {"Nb": 5.44, "Sc": 5.44}, "method": "Learned potentials made this structure. NEP89 quenched the two films, and PET-MAD relaxed them, and then, with every mass set to 25 u, melted the middle of the stack at 5000 K, held it at 3200 K for 4.5 ps, cooled it to 1400 K in 9 ps and then to 100 K, and relaxed it. r²SCAN at 500 eV (PAW, Γ point, dipole correction) then relaxed it for up to 12 steps, towards 0.12 eV/Å. Atoms tagged 0 stayed where the potentials put them, and those tagged 2 moved as one body. The undoped stacks' and crystalline oxides' values were calculated beforehand in the DFT code, with the same PAW files. A threshold shift is the vacuum step of a blank, which is the same stack with a layer of HfO₂, less this stack's. The blank's layer has as many cations as this one. What HSE06 adds to the blank is taken from a blank with eight. No cell was tested for whether bonds still join the silica to the hafnia.", "check_against_measurements": "At this dose the method failed its check. With La, Al and Y, mean shifts from the blank were 0.37 V off, where predicting no shift gives 0.29, though the three came out in the measured order. From the stack with no layer, which wasn't the check's zero, they were 0.20 V off. The measured values were interpolated or scaled from other doses, and the other elements and quantities are unchecked at this one. No measured shift was compared for Nb. Measured with Sc alone, in other stacks: −0.05 V for a whole film of its oxide, with fixed charge taken out (Adachi et al., ECS Transactions 11(4), 157, 2007).", "limits": "There is no silicon channel, gate metal or fixed charge, and the layer was put at the interface by hand. The potentials have no explicit long-range electrostatics. PET-MAD's energies favour large dipoles more than r²SCAN's do, so it probably exaggerates differences between layers. The slab's free faces can set its gap. The melt's height is fixed by an assumed volume for each oxide, which the added thickness mostly repeats.", "note": "This is one small glass. Its step scatters from glass to glass by 0.6 to 1.2 V, depending on the layer, so only the mean of many is a prediction. A state's shares are as the DFT code divides it among the atoms, and another division would give other shares.", "zero_of_the_shifts": "The blank only adds HfO₂ to HfO₂, which should shift nothing, yet its vacuum step lies 0.41 ± 0.05 V from that of the stack with no layer, for an unknown cause. So the zero of these shifts is unsure by about that much, and those from the blank were mostly more negative than the measured ones. This layer's mean shift is negative from the blank and positive from the stack with no layer, so the calculation doesn't show which way it moves a threshold.", "threshold_shift_of_all_cells_V": {"mean": -0.199, "standard_error": 0.065, "cells": 128, "mean_from_the_stack_with_no_layer": 0.211}, "r2SCAN": {"vacuum_step_hafnia_less_silica_eV": -2.314, "slab_gap_eV": 3.085, "highest_filled_state_shares": {"O": 0.96, "Si": 0.03, "Hf": 0.0, "Sc": 0.0, "Nb": 0.0}, "lowest_empty_state_shares": {"O": 0.32, "Si": 0.01, "Hf": 0.03, "Sc": 0.03, "Nb": 0.61}, "threshold_shift_V": 0.468, "largest_force_left_eV_per_angstrom": 0.081, "dopants": {"Nb": {"effective_coordination_number": 4.74, "oxygen_bond_angstrom": 1.923, "share_of_its_oxygens_on_Si": 0.2, "share_of_its_oxygens_on_Hf": 0.4}, "Sc": {"effective_coordination_number": 5.16, "oxygen_bond_angstrom": 2.098, "share_of_its_oxygens_on_Si": 0.34, "share_of_its_oxygens_on_Hf": 0.45}}, "Si_O_Si_bridges": 43, "oxygens_on_one_Si": 11, "O_O_bonds": 0}, "structure_from_the_learned_potentials": {"cell_angstrom": [10.5, 10.5, 31.0], "elements": "O O Si O O O O Si Si O O Si O O O Si O O Si Si Si O O Si O O O Si O O Si Si O O O O O Si Si O O O Si Si O O Si O O Si O O O O O O O O O Si O Si Si O O O O Si Si O O Si O Hf O Hf O Hf Hf O O Hf Hf O O O O Hf O O O O O O O Hf O Hf O Hf O Hf O O Hf O O Hf O O O Hf O Hf O O O O O Hf O O O Hf O O O O Hf Hf O Hf Hf Hf O O O Hf O O O O O Hf O Sc O Nb Sc Sc O Nb O O Sc O Sc O O O O Nb O O O O O Sc O Nb O O O Nb O O O Nb O O", "tags": "011101000101001110010010000011001100010010101110111010100001101011110111112211121121222211222112111112122111222222221111121112121221121222211222111111111111111111111111111111111111", "positions_angstrom": [[2.293, 9.936, 7.427], [7.523, 1.03, 10.564], [5.134, 4.032, 11.866], [3.806, 3.478, 11.073], [10.026, 10.475, 7.633], [9.989, 5.573, 12.04], [7.614, 9.796, 6.324], [3.198, 8.731, 6.833], [0.568, 2.601, 8.9], [3.711, 3.048, 17.742], [9.346, 1.275, 5.536], [4.61, 8.985, 11.181], [1.461, 1.271, 8.908], [9.196, 4.045, 5.667], [2.78, 7.664, 17.92], [6.253, 6.429, 10.035], [4.626, 9.794, 15.97], [6.15, 9.936, 8.479], [1.002, 10.329, 8.327], [7.726, 2.398, 11.466], [3.392, 6.002, 7.709], [3.493, 7.612, 7.986], [8.196, 3.871, 10.914], [0.441, 7.893, 6.033], [5.853, 1.203, 6.518], [0.282, 7.858, 7.674], [1.754, 5.787, 7.776], [6.083, 5.442, 6.975], [5.332, 7.762, 10.366], [5.196, 10.433, 10.749], [0.398, 6.431, 8.485], [9.341, 2.633, 6.456], [7.771, 6.482, 10.653], [5.058, 8.71, 12.747], [2.081, 8.043, 5.761], [0.166, 2.857, 7.358], [4.703, 9.292, 6.351], [2.896, 4.414, 10.075], [6.062, 10.117, 6.863], [10.09, 9.16, 5.452], [4.36, 1.995, 15.402], [6.029, 2.026, 8.978], [0.347, 6.099, 14.77], [9.2, 10.286, 6.227], [0.922, 9.341, 9.607], [1.554, 3.747, 9.473], [1.363, 9.306, 11.154], [9.614, 5.577, 7.889], [0.616, 0.127, 11.786], [3.149, 2.686, 16.284], [10.137, 2.222, 10.21], [6.267, 6.156, 8.418], [3.79, 7.663, 14.993], [4.55, 5.86, 6.508], [3.013, 9.209, 11.178], [10.116, 6.56, 5.521], [7.469, 5.895, 6.202], [5.995, 3.833, 6.979], [8.076, 2.392, 7.436], [6.23, 0.569, 9.689], [2.344, 5.607, 11.101], [9.087, 5.544, 6.312], [10.452, 1.643, 11.739], [3.85, 4.76, 8.679], [7.622, 5.297, 13.066], [0.928, 2.506, 12.692], [5.606, 5.194, 10.851], [0.895, 6.343, 11.59], [6.465, 2.39, 7.461], [8.94, 1.834, 12.421], [0.346, 6.562, 10.02], [8.422, 5.329, 11.655], [4.776, 9.266, 19.966], [8.24, 0.404, 21.471], [4.632, 0.487, 23.539], [8.124, 1.749, 25.118], [1.133, 7.04, 19.644], [1.125, 5.831, 21.412], [4.523, 0.357, 21.385], [6.37, 2.9, 25.547], [3.117, 7.04, 21.124], [9.991, 3.262, 19.739], [9.87, 4.334, 24.016], [1.471, 6.281, 16.013], [4.631, 5.737, 23.533], [9.877, 0.458, 25.492], [1.12, 0.492, 23.534], [4.626, 6.996, 25.115], [1.179, 1.842, 19.332], [4.799, 4.734, 13.33], [9.879, 8.15, 25.545], [8.127, 8.465, 23.732], [4.628, 8.464, 23.726], [8.181, 6.942, 19.542], [9.857, 1.804, 21.176], [4.624, 1.749, 25.118], [4.594, 4.514, 19.916], [2.811, 8.577, 19.802], [6.367, 10.182, 21.953], [6.404, 3.283, 20.013], [6.576, 1.027, 17.141], [1.121, 1.75, 25.117], [2.925, 10.113, 18.133], [1.12, 3.216, 23.725], [1.123, 7.0, 25.112], [7.985, 5.344, 16.276], [6.538, 10.444, 14.41], [8.213, 5.86, 21.322], [6.38, 0.459, 25.49], [4.623, 3.211, 23.723], [2.873, 5.707, 25.477], [9.876, 9.586, 24.018], [8.119, 5.742, 23.534], [2.872, 4.33, 24.013], [8.121, 3.215, 23.727], [1.115, 5.74, 23.532], [1.047, 9.642, 19.852], [1.15, 4.452, 19.908], [4.868, 1.968, 20.289], [9.817, 8.244, 19.544], [2.816, 9.713, 21.757], [2.874, 8.147, 25.543], [6.274, 3.891, 18.107], [6.489, 8.09, 19.383], [9.886, 7.096, 21.368], [6.374, 5.707, 25.491], [9.855, 10.107, 18.046], [6.374, 8.149, 25.548], [1.15, 0.45, 17.802], [6.379, 9.582, 24.021], [8.132, 0.492, 23.536], [1.063, 0.604, 21.338], [4.642, 5.802, 21.473], [6.372, 4.334, 24.017], [4.853, 5.24, 15.957], [9.871, 2.901, 25.545], [2.874, 0.458, 25.485], [8.125, 6.997, 25.119], [2.873, 2.898, 25.543], [7.162, 3.08, 15.326], [9.92, 9.844, 21.932], [1.126, 8.466, 23.721], [9.87, 5.708, 25.487], [2.877, 9.582, 24.018], [5.38, 6.689, 18.448], [0.826, 2.87, 14.565], [0.942, 7.958, 11.95], [5.484, 8.75, 14.56], [8.037, 0.281, 18.291], [6.637, 5.143, 14.678], [8.113, 9.498, 19.997], [6.149, 1.46, 15.478], [2.83, 5.255, 18.085], [1.448, 9.584, 16.076], [8.434, 7.328, 16.437], [6.296, 6.969, 21.215], [3.301, 5.591, 14.487], [2.724, 1.722, 21.497], [7.478, 1.545, 19.984], [6.39, 4.407, 21.836], [1.438, 6.008, 13.522], [3.014, 8.827, 16.478], [9.688, 2.201, 15.532], [10.254, 4.563, 15.028], [6.228, 2.803, 12.107], [10.368, 4.506, 17.712], [2.864, 4.561, 21.894], [2.971, 3.117, 20.09], [9.713, 7.202, 14.932], [8.976, 3.596, 16.468], [6.662, 7.423, 15.026], [10.088, 7.316, 17.746], [2.589, 3.83, 15.237], [1.134, 5.957, 17.934], [8.251, 4.288, 20.006], [7.359, 8.772, 17.654], [9.95, 4.588, 21.86], [4.794, 5.003, 17.814], [8.991, 2.455, 18.047], [1.791, 1.776, 16.334]]}, "structure_after_r2SCAN": {"cell_angstrom": [10.5, 10.5, 31.0], "elements": "O O Si O O O O Si Si O O Si O O O Si O O Si Si Si O O Si O O O Si O O Si Si O O O O O Si Si O O O Si Si O O Si O O Si O O O O O O O O O Si O Si Si O O O O Si Si O O Si O Hf O Hf O Hf Hf O O Hf Hf O O O O Hf O O O O O O O Hf O Hf O Hf O Hf O O Hf O O Hf O O O Hf O Hf O O O O O Hf O O O Hf O O O O Hf Hf O Hf Hf Hf O O O Hf O O O O O Hf O Sc O Nb Sc Sc O Nb O O Sc O Sc O O O O Nb O O O O O Sc O Nb O O O Nb O O O Nb O O", "tags": "011101000101001110010010000011001100010010101110111010100001101011110111112211121121222211222112111112122111222222221111121112121221121222211222111111111111111111111111111111111111", "positions_angstrom": [[2.293, 9.936, 7.427], [7.564, 0.984, 10.507], [5.159, 3.971, 11.755], [3.815, 3.428, 11.002], [10.026, 10.475, 7.633], [10.004, 5.527, 11.963], [7.614, 9.796, 6.324], [3.198, 8.731, 6.833], [0.568, 2.601, 8.9], [3.756, 2.897, 17.504], [9.346, 1.275, 5.536], [4.603, 8.98, 11.106], [1.461, 1.271, 8.908], [9.196, 4.045, 5.667], [2.84, 7.512, 17.655], [6.263, 6.431, 10.014], [4.675, 9.684, 15.789], [6.15, 9.936, 8.479], [1.002, 10.329, 8.327], [7.763, 2.378, 11.37], [3.392, 6.002, 7.709], [3.493, 7.612, 7.986], [8.208, 3.849, 10.792], [0.441, 7.893, 6.033], [5.853, 1.203, 6.518], [0.282, 7.858, 7.674], [1.754, 5.787, 7.776], [6.083, 5.442, 6.975], [5.331, 7.757, 10.306], [5.2, 10.439, 10.737], [0.398, 6.431, 8.485], [9.341, 2.633, 6.456], [7.786, 6.483, 10.614], [5.067, 8.657, 12.654], [2.081, 8.043, 5.761], [0.166, 2.857, 7.358], [4.703, 9.292, 6.351], [2.899, 4.398, 10.044], [6.062, 10.117, 6.863], [10.09, 9.16, 5.452], [4.398, 1.88, 15.143], [6.029, 2.026, 8.978], [0.34, 5.977, 14.557], [9.2, 10.286, 6.227], [0.907, 9.336, 9.597], [1.531, 3.747, 9.492], [1.358, 9.283, 11.132], [9.614, 5.577, 7.889], [0.602, 0.098, 11.772], [3.197, 2.554, 16.04], [10.082, 2.174, 10.141], [6.267, 6.156, 8.418], [3.837, 7.543, 14.806], [4.55, 5.86, 6.508], [3.01, 9.202, 11.12], [10.116, 6.56, 5.521], [7.469, 5.895, 6.202], [5.995, 3.833, 6.979], [8.076, 2.392, 7.436], [6.236, 0.565, 9.673], [2.401, 5.614, 11.045], [9.087, 5.544, 6.312], [10.443, 1.605, 11.652], [3.85, 4.76, 8.679], [7.655, 5.203, 12.956], [0.964, 2.517, 12.499], [5.624, 5.173, 10.795], [0.935, 6.314, 11.571], [6.465, 2.39, 7.461], [8.954, 1.83, 12.365], [0.376, 6.57, 10.015], [8.448, 5.292, 11.554], [4.826, 9.09, 19.687], [8.311, 0.218, 21.179], [4.703, 0.282, 23.237], [8.195, 1.543, 24.816], [1.199, 6.871, 19.393], [1.206, 5.628, 21.118], [4.59, 0.164, 21.089], [6.441, 2.694, 25.245], [3.189, 6.846, 20.839], [10.052, 3.09, 19.492], [9.941, 4.129, 23.714], [1.484, 6.159, 15.778], [4.702, 5.531, 23.232], [9.948, 0.253, 25.19], [1.191, 0.287, 23.233], [4.697, 6.791, 24.813], [1.245, 1.671, 19.079], [4.83, 4.657, 13.219], [9.95, 7.944, 25.243], [8.198, 8.259, 23.43], [4.699, 8.258, 23.425], [8.233, 6.785, 19.27], [9.925, 1.61, 20.912], [4.695, 1.544, 24.816], [4.646, 4.31, 19.646], [2.865, 8.403, 19.522], [6.436, 9.98, 21.654], [6.468, 3.095, 19.707], [6.594, 0.95, 16.928], [1.192, 1.544, 24.815], [2.97, 9.978, 17.891], [1.192, 3.011, 23.423], [1.194, 6.794, 24.81], [8.026, 5.217, 16.097], [6.653, 10.301, 14.263], [8.265, 5.677, 21.03], [6.451, 0.253, 25.188], [4.694, 3.005, 23.421], [2.944, 5.502, 25.175], [9.947, 9.381, 23.717], [8.19, 5.537, 23.233], [2.943, 4.124, 23.711], [8.192, 3.01, 23.425], [1.186, 5.534, 23.23], [1.1, 9.467, 19.559], [1.224, 4.268, 19.632], [4.942, 1.767, 19.991], [9.88, 8.074, 19.311], [2.876, 9.518, 21.47], [2.945, 7.941, 25.241], [6.32, 3.739, 17.825], [6.543, 7.939, 19.149], [9.948, 6.886, 21.096], [6.445, 5.502, 25.189], [9.89, 9.973, 17.775], [6.445, 7.943, 25.247], [1.19, 0.29, 17.521], [6.45, 9.377, 23.719], [8.203, 0.286, 23.234], [1.129, 0.419, 21.042], [4.71, 5.611, 21.18], [6.443, 4.128, 23.716], [4.855, 5.148, 15.764], [9.942, 2.695, 25.243], [2.945, 0.252, 25.184], [8.196, 6.791, 24.817], [2.944, 2.693, 25.241], [7.204, 2.956, 15.106], [9.99, 9.637, 21.625], [1.197, 8.261, 23.419], [9.941, 5.503, 25.185], [2.948, 9.377, 23.716], [5.416, 6.528, 18.272], [0.867, 2.759, 14.377], [0.964, 7.94, 11.941], [5.576, 8.648, 14.421], [8.068, 0.108, 18.011], [6.635, 5.024, 14.52], [8.179, 9.324, 19.722], [6.19, 1.347, 15.254], [2.865, 5.102, 17.831], [1.476, 9.453, 15.83], [8.456, 7.197, 16.215], [6.366, 6.786, 20.97], [3.324, 5.507, 14.306], [2.806, 1.512, 21.201], [7.552, 1.374, 19.718], [6.45, 4.205, 21.545], [1.449, 5.923, 13.333], [3.051, 8.701, 16.233], [9.724, 2.06, 15.305], [10.267, 4.443, 14.824], [6.257, 2.755, 12.005], [10.41, 4.369, 17.482], [2.937, 4.362, 21.608], [3.037, 2.903, 19.779], [9.714, 7.081, 14.71], [9.001, 3.462, 16.229], [6.7, 7.263, 14.862], [10.138, 7.179, 17.512], [2.618, 3.727, 15.042], [1.17, 5.802, 17.679], [8.302, 4.121, 19.724], [7.355, 8.647, 17.404], [10.02, 4.378, 21.561], [4.826, 4.861, 17.596], [9.044, 2.325, 17.806], [1.845, 1.639, 16.093]]}, "run_times": ["melt and quench of 2 cells with the learned potential PET-MAD, 64 runs (180 atoms): 2,268 to 5,567 s each on 4 vCPUs (AMD EPYC, Intel Xeon).", "r²SCAN relaxation, 128 runs (180 atoms): 93 to 1,139 s each on 16 vCPUs (AMD EPYC, Intel Xeon).", "HSE06 single point, 4 runs (180 atoms): 490 to 1,133 s each on 16 vCPUs (AMD EPYC, Intel Xeon)."]}